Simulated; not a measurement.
{"formula": "(N2H5)2(C2N8)", "space_group": "P-1", "property": "orbital make-up of the electronic states", "method": {"name": "r²SCAN+rVV10, with Löwdin's projections of the states", "program": "our DFT code", "known_error": "In our tests on 61 crystals, our DFT code and VASP agreed within 0.05 eV on a centre and 1 point on a share nine times in ten, but another choice of orbitals often changes a share by 10 to 60% of itself, and typically moves a centre by 0.1 eV, or by 0.3 for an early metal's d and 0.7 for a metal's p."}, "notes": ["Our DFT code projects the states on free atoms' orbitals, made orthogonal by Löwdin's method, and our own script averages over energy, so counts and shares are approximate.", "A shell's centre is the mean energy of the middle 80% of its filled states, over all its element's atoms, and its marks are the means around their 10% and 90% points. Its count includes its share of the bonds, so a formally empty shell has one too.", "Energies are from the valence-band top, and states are counted down to −12 eV. A shell may have gaps between its marks, so its centre is a mean and needn't be a level. Weight in a distant band can pull a mark far out, and the centre too.", "The shares of the highest filled and the lowest empty state are means over any states that are degenerate with them. Those within 0.3 eV can differ, since a flatter band nearby can outweigh that state.", "The rest of the states lies in shells that aren't named, such as most elements' outer s, or in no orbital, as between the atoms.", "The remaining notes are on the crystal's structure and ground state.", "In a crystal of molecules, the gap in r²SCAN+rVV10 was typically 35 to 45% narrower than by G₀W₀ in our tests."], "caution": "Some of these results are doubtful; see the notes after them.", "values": {"filled_shells": {"C 2p": {"electrons_per_atom": 2.4, "centre_eV": -5.78, "lower_mark_eV": -11.0, "upper_mark_eV": -0.8}, "H 1s": {"electrons_per_atom": 0.5, "centre_eV": -6.87, "lower_mark_eV": -8.7, "upper_mark_eV": -3.6}, "N 2p": {"electrons_per_atom": 3.5, "centre_eV": -4.37, "lower_mark_eV": -9.2, "upper_mark_eV": -0.8}}, "shares_within_0.3_eV_of_the_valence_band_top_percent": {"N 2p": 79, "C 2p": 16, "H 1s": 1, "the rest": 4}, "shares_within_0.3_eV_of_the_conduction_band_bottom_percent": {"N 2p": 64, "C 2p": 29, "H 1s": 1, "the rest": 5}, "shares_of_the_highest_filled_state_percent": {"N 2p": 88, "H 1s": 1, "C 2p": 1, "the rest": 10}, "shares_of_the_lowest_empty_state_percent": {"N 2p": 64, "C 2p": 26, "H 1s": 2, "the rest": 8}}, "structure": {"cell": {"a": 3.529, "b": 8.016, "c": 8.224, "alpha": 104.55, "beta": 104.62, "gamma": 101.96}, "sites": [["C", "2i", -0.0015, 0.423, 0.4312], ["H", "2i", 0.1735, 0.8069, 0.3768], ["H", "2i", 0.1598, 0.9587, 0.2663], ["H", "2i", 0.2154, 0.282, 0.9904], ["H", "2i", 0.2166, 0.415, 0.8623], ["H", "2i", 0.409, 0.7935, 0.2134], ["N", "2i", -0.013, 0.2608, 0.449], ["N", "2i", 0.0114, 0.4244, 0.2702], ["N", "2i", -0.0069, 0.1606, 0.2936], ["N", "2i", 0.0083, 0.2579, 0.1877], ["N", "2i", 0.1669, 0.8267, 0.2553], ["N", "2i", 0.2239, 0.2894, 0.8684]], "relaxed_in": "r²SCAN+rVV10", "starting_structure": "a calculated one from the Materials Cloud three-dimensional crystals database, as copied in the data set Massive Atomic Diversity"}, "ground_state": {"method": "r²SCAN+rVV10", "program": "our DFT code", "energy_above_hull_meV_per_atom": 240, "magnetic_order": "none"}, "notes_on_the_results": {"notes": ["What a shell has below the lowest energy that is counted, as in the 2s bands of N, O and F, is left out, so its count can be short. That limit may run through a band here, so the marks and centres of C 2p may depend on it."]}, "run_times": {"this_property": ["Our DFT code, r²SCAN+rVV10 single point with density of states (24 atoms, 128 k-points, 1,024-point k-mesh for the density of states): 51 s on 16 vCPUs (Intel Xeon)."]}}